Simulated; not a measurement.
{"series": "Guests making the same hops into vacancies of amorphous TaN, in which only the guest changes", "guest": "P", "host": "amorphous TaN", "what": "One P atom on a site of Ta, hopping into a vacancy of that site's element beside it. A real glass needn't diffuse by vacancies, which can close up, above all when it's warm.", "method": "Plane-wave PAW DFT in our DFT code, in neutral cells at the host's own lattice, with a Gaussian smearing of 0.1 eV and no vibrational terms. r²SCAN relaxed the atoms to about 0.025 eV/Å, and ran climbing-image elastic bands to 0.06, at the one k-point (¼, ¼, ¼) and without the program's default test that a top has only one unstable direction. Its energies are single points with a search for lower electronic states, on a shifted 2×2×2 mesh, with a smooth cutoff centred on 510 eV, and are extrapolated to no smearing. PBEsol and RPBE have the same structures, scaled to the host's volume in that functional, with no relaxation or search of their own, so a very low barrier can come out negative. They start from r²SCAN's state, or for a foreign guest from V to Ni afresh, with a moment on it.", "search": "The learned potential PET-MAD-S 1.6 tried 24 random vacancies, each with up to three of its nearest like atoms. 23 stayed open at both ends of a hop with a barrier, and each took its easiest such hop. r²SCAN ran 12 of them for the host's own atom, and these are among those that it confirmed. So they aren't a fair sample of all its sites, and probably favour that atom over a guest. A guest starts from that atom's band. The potential also relaxed three bowed paths for it, and r²SCAN ran the lowest that went another way, if that was about as low. Other neighbours' hops, and the vacancy's way back round the guest, weren't tried.", "definitions": "The substitution energy is that of exchanging a host atom for the guest, with both elements as reservoirs. It and the binding count from any lower state to which the host relaxed once its atom was put back (host_settled_by_eV). A vacancy's formation energy is against its own element too. The binding is positive where the guest makes the vacancy cheaper to form. The barrier is the path's top over its start. The activation over the host's own atom is the guest's barrier, less that atom's on the same hop and less the binding. An element's reference is its crystal, relaxed in each functional: black P, which swells by over 30% in RPBE; body-centred cubic Ta. A rate is (kT/h) exp(−barrier/kT), with that prefactor assumed, for a guest that is already at the start. It ignores the hop back, and so is no rate of diffusion. Neighbours lie within 0.45 Å of the sum of the two covalent radii. Charges and volumes are Bader's, and are null where the program warned of unstable basins at or beside the guest, and for Be, whose charges proved erratic. Moments are Hirshfeld's, and in a host that is otherwise no magnet a small one on the cell alone may be an artefact. atoms_near lists those within 3.6 Å of the guest, by their x, y and z from it in Å. band is at the one k-point, and gives each image's distance of the guest from its start in Å, and its energy in eV. Of the other bands, an unfinished one was usually stopped as too high, so its top is no saddle, and one to no well ends under 0.05 eV below its top. band's_warnings are the program's own codes. estimated_change_at_a_relaxed_volume_eV comes from the pressures and the bulk modulus, and isn't included in any value.", "lab_check": "This sort of host hasn't been checked. In metallic glasses, changes between guests in the main method's mean activation over the host's own atom missed those in measured activation energies of diffusion by 105% of their size.", "known_errors": "Sites differ, and one guest's barriers in one host scatter by a median 60% of their mean. A missed path leaves a barrier too high. Twice as many bowed paths from another seed moved 48 barriers by a mean of 0.000 eV (0.0% of their mean size). Going from the one k-point to the mesh moved 1309 barriers of voids and vacancies by a mean of 0.05 eV (5% of their mean size), and a 3×3×3 mesh then moved 16 voids' barriers by a mean of 0.02 eV (1% of their mean size). VASP's r²SCAN, on the same structures, differed from 23 barriers by a mean of 0.005 eV (0.5% of their mean size). The test of a top's order left 13 voids' barriers unchanged, 12 of them in metallic glasses. Three more, in trial cells of nitrides, gave no comparison, as the repeat found a lower start. No larger cell was tried.", "the_host": {"cells": "3 periodic cells with no surface, chosen from four or five for a low energy and no strong Bragg peak, though so small a cell can be partly ordered or demixed. Learned potentials quenched them from the melt (NEP89, under 1 GPa, at about 600 K/ps; PET-MAD-S 1.6 at about 300 K/ps), with springs to keep hot anions from pairing. The learned PET-MAD-S 1.6 annealed each briefly and kept whichever of 430 or more local disturbances, swaps of unlike atoms among them, lowered it, and r²SCAN relaxed it to about zero stress. Such a glass can still settle further, and a deposited film can be more porous, less pure or crystalline.", "atoms_in_a_cell": {"N": 56, "Ta": 56}, "in_r²SCAN_without_spin": {"density_g_cm3": 13.41, "one_cell's_rough_bulk_modulus_GPa": 250, "states_at_the_Fermi_level_per_eV_and_atom": 0.26, "mean_Bader_charges_e": {"N": -1.7, "Ta": 1.7}}}, "over_the_hops": {"on_Ta_sites": {"substitution_energy_eV": {"count": 4, "mean": {"r²SCAN": 2.68, "PBEsol": 2.57, "RPBE": 2.41}, "r²SCAN's_range": [1.08, 3.57], "r²SCAN's_standard_error": 0.55, "methods'_agreement_beyond_0.05_eV": {"on_each_member's_sign": {"agree": 4, "disagree": 0}, "on_each_pair's_order": {"agree": 5, "disagree": 1}}}, "activation_over_the_host's_own_atom_eV": {"count": 4, "mean": {"r²SCAN": -1.21, "PBEsol": -1.33, "RPBE": -1.11}, "r²SCAN's_range": [-1.82, -0.84], "r²SCAN's_standard_error": 0.21, "methods'_agreement_beyond_0.05_eV": {"on_each_member's_sign": {"agree": 4, "disagree": 0}, "on_each_pair's_order": {"agree": 5, "disagree": 1}}}}}, "hops": [{"hop": 1, "cell": 1, "between_sites_of": "Ta", "doubts": ["Some of these results are doubtful; see the notes after them."], "substitution_energy_eV": {"r²SCAN": 2.99, "PBEsol": 2.93, "RPBE": 2.77}, "activation_over_the_host's_own_atom_eV": {"r²SCAN": -1.0, "PBEsol": -0.95, "RPBE": -0.97}, "barrier_of_the_host's_own_atom_eV": {"r²SCAN": 1.26, "PBEsol": 1.33, "RPBE": 1.25}, "vacancy's_formation_energy_with_no_guest_eV": {"r²SCAN": 1.42, "PBEsol": 1.67, "RPBE": 1.04}, "in_r²SCAN": {"with_no_vacancy": {"distance_from_the_site_Å": 0.5, "neighbours": {"N": {"count": 2, "shortest_Å": 1.77, "mean_Å": 1.77}, "Ta": {"count": 5, "shortest_Å": 2.46, "mean_Å": 2.88}}, "charge_e": 0.92, "volume_Å³": 12.6, "moment_μB": 0.0}, "at_the_start": {"neighbours": {"N": {"count": 2, "shortest_Å": 1.69, "mean_Å": 1.75}, "Ta": {"count": 4, "shortest_Å": 2.75, "mean_Å": 2.96}}, "charge_e": 1.13, "volume_Å³": 14.4, "moment_μB": 0.0, "atoms_near": "N -1.02 -0.73 -1.14; N -0.66 1.29 1.10; N 2.45 0.82 0.58; Ta 1.02 2.51 0.43; N 1.81 -2.00 -0.57; Ta -1.98 -0.04 2.10; N -1.17 -1.98 1.82; Ta 0.18 -2.42 -1.90; Ta 0.61 -2.87 1.04; Ta -2.32 -2.26 -0.06; N 2.27 1.11 -2.33; Ta 2.68 -0.84 -2.13; Ta -1.84 2.93 0.90; N -0.53 3.45 -0.82"}, "at_the_top": {"neighbours": {"N": {"count": 2, "shortest_Å": 1.69, "mean_Å": 1.74}, "Ta": {"count": 3, "shortest_Å": 2.64, "mean_Å": 2.95}}, "charge_e": 1.21, "volume_Å³": 14.6, "moment_μB": 0.0, "atoms_near": "N -1.13 -0.88 -0.91; N -0.66 1.06 1.28; N 2.37 0.67 0.79; Ta 0.96 2.38 0.64; N 1.74 -2.19 -0.34; N -1.09 -2.00 1.99; Ta 0.10 -2.59 -1.64; Ta -2.07 -0.16 2.34; N 2.24 0.95 -2.14; Ta -2.38 -2.37 0.18; Ta 2.61 -1.02 -1.92; N -0.64 3.32 -0.55; Ta 0.56 -3.14 1.28; Ta -1.90 2.72 1.15"}, "moving_most_across_the_top": "the guest", "jump_Å": 2.54, "neighbours_left_behind": 5, "other_atoms_that_moved_over_1_Å": ["N 1.1"], "band": [[0.0, 0.0], [0.3, 0.08], [1.0, -0.29], [2.0, -1.8], [2.0, -2.16], [2.6, -2.98], [2.5, -3.3], [2.7, -2.86], [2.8, -2.66], [2.5, -2.16], [2.5, -2.18]], "band's_warnings": ["neb_end_point"], "other_bands'_tops_eV": ["1.22"], "moved_with_spin": false, "rise_in_the_cell's_pressure_from_start_to_top_GPa": -0.05, "estimated_change_at_a_relaxed_volume_eV": {"barrier": 0.0}}, "notes_on_the_results": {"doubts": ["Between its ends the band dips 1.1 eV below both, so the barrier isn't that of leaving the lowest state on the way."]}}, {"hop": 2, "cell": 2, "between_sites_of": "Ta", "substitution_energy_eV": {"r²SCAN": 3.57, "PBEsol": 3.43, "RPBE": 3.36}, "activation_over_the_host's_own_atom_eV": {"r²SCAN": -1.18, "PBEsol": -1.39, "RPBE": -1.16}, "barrier_of_the_host's_own_atom_eV": {"r²SCAN": 1.63, "RPBE": 1.68}, "vacancy's_formation_energy_with_no_guest_eV": {"r²SCAN": 2.39, "PBEsol": 2.97, "RPBE": 1.88}, "in_r²SCAN": {"with_no_vacancy": {"distance_from_the_site_Å": 0.5, "neighbours": {"N": {"count": 2, "shortest_Å": 1.71, "mean_Å": 1.71}, "Ta": {"count": 5, "shortest_Å": 2.61, "mean_Å": 2.87}}, "charge_e": 1.28, "volume_Å³": 11.0, "moment_μB": 0.0}, "at_the_start": {"neighbours": {"N": {"count": 3, "shortest_Å": 1.64, "mean_Å": 1.71}, "Ta": {"count": 3, "shortest_Å": 2.76, "mean_Å": 2.92}}, "charge_e": 2.3, "volume_Å³": 8.2, "moment_μB": 0.0}, "at_the_top": {"neighbours": {"N": {"count": 3, "shortest_Å": 1.6, "mean_Å": 1.65}, "Ta": {"count": 4, "shortest_Å": 2.94, "mean_Å": 3.05}}, "charge_e": 2.75, "volume_Å³": 7.6, "moment_μB": 0.0}, "moving_most_across_the_top": "the guest", "at_the_end": {"neighbours": {"N": {"count": 3, "shortest_Å": 1.67, "mean_Å": 1.71}, "Ta": {"count": 2, "shortest_Å": 2.8, "mean_Å": 2.96}}, "charge_e": 2.19, "volume_Å³": 10.0, "moment_μB": 0.0}, "jump_Å": 1.94, "neighbours_left_behind": 4, "other_atoms_that_moved_over_1_Å": [], "band": [[0.0, 0.0], [0.4, 0.41], [0.9, 0.0], [0.9, -0.54], [1.0, -0.52], [1.2, -0.33], [1.4, -0.45], [1.7, -0.94], [1.7, -0.96], [1.9, -0.64], [1.9, -1.19]], "moved_with_spin": false, "rise_in_the_cell's_pressure_from_start_to_top_GPa": -0.04, "estimated_change_at_a_relaxed_volume_eV": {"barrier": 0.0}}}, {"hop": 3, "cell": 2, "between_sites_of": "Ta", "substitution_energy_eV": {"r²SCAN": 3.09, "PBEsol": 2.83, "RPBE": 2.71}, "activation_over_the_host's_own_atom_eV": {"r²SCAN": -1.82, "PBEsol": -1.8, "RPBE": -1.54}, "barrier_of_the_host's_own_atom_eV": {"r²SCAN": 1.21, "PBEsol": 1.28, "RPBE": 1.1}, "vacancy's_formation_energy_with_no_guest_eV": {"r²SCAN": 2.35, "PBEsol": 2.76, "RPBE": 1.87}, "in_r²SCAN": {"with_no_vacancy": {"distance_from_the_site_Å": 0.5, "neighbours": {"N": {"count": 1, "shortest_Å": 1.7, "mean_Å": 1.7}, "Ta": {"count": 6, "shortest_Å": 2.57, "mean_Å": 2.88}}, "charge_e": 0.25, "volume_Å³": 14.4, "moment_μB": 0.0}, "at_the_start": {"neighbours": {"N": {"count": 2, "shortest_Å": 1.64, "mean_Å": 1.67}, "Ta": {"count": 3, "shortest_Å": 2.53, "mean_Å": 2.67}}, "charge_e": 1.36, "volume_Å³": 11.9, "moment_μB": 0.0, "atoms_near": "N 0.27 1.61 -0.18; N 0.13 -1.20 -1.20; Ta 1.69 -1.87 0.15; Ta -1.30 -2.20 0.24; N 0.19 -2.05 1.71; N 2.80 -0.19 -0.47; N -2.44 1.47 0.06; Ta 2.37 0.67 1.55; N 1.20 -0.13 2.96; N -1.55 0.47 2.78; Ta -1.17 3.00 -0.66; N -1.25 0.18 -3.19"}, "at_the_top": {"neighbours": {"N": {"count": 2, "shortest_Å": 1.65, "mean_Å": 1.68}, "Ta": {"count": 3, "shortest_Å": 2.55, "mean_Å": 2.84}}, "charge_e": 1.52, "volume_Å³": 12.9, "moment_μB": 0.0}, "moving_most_across_the_top": "the guest", "at_the_end": {"neighbours": {"N": {"count": 3, "shortest_Å": 1.68, "mean_Å": 1.72}, "Ta": {"count": 4, "shortest_Å": 2.76, "mean_Å": 3.02}}, "charge_e": 2.11, "volume_Å³": 9.3, "moment_μB": 0.0}, "jump_Å": 1.59, "neighbours_left_behind": 2, "other_atoms_that_moved_over_1_Å": ["N 1.1"], "band": [[0.0, 0.0], [0.6, 0.64], [1.1, 0.62], [1.0, 0.51], [1.0, 0.15], [1.4, 0.24], [1.7, -0.29], [1.8, -0.13], [1.7, 0.03], [1.6, -0.38]], "moved_with_spin": false, "rise_in_the_cell's_pressure_from_start_to_top_GPa": -0.04, "estimated_change_at_a_relaxed_volume_eV": {"barrier": 0.0}}, "notes_on_the_results": {"doubts": ["At the end, a host atom lies over 1 Å from its place in the hop of the host's own atom."]}}, {"hop": 4, "cell": 3, "between_sites_of": "Ta", "doubts": ["Some of these results are doubtful; see the notes after them."], "substitution_energy_eV": {"r²SCAN": 1.08, "PBEsol": 1.08, "RPBE": 0.78}, "activation_over_the_host's_own_atom_eV": {"r²SCAN": -0.84, "PBEsol": -1.17, "RPBE": -0.77}, "barrier_of_the_host's_own_atom_eV": {"r²SCAN": 2.21, "PBEsol": 2.28, "RPBE": 2.02}, "vacancy's_formation_energy_with_no_guest_eV": {"PBEsol": 2.16, "RPBE": 1.32}, "in_r²SCAN": {"with_no_vacancy": {"distance_from_the_site_Å": 0.6, "neighbours": {"N": {"count": 1, "shortest_Å": 1.81, "mean_Å": 1.81}, "Ta": {"count": 6, "shortest_Å": 2.44, "mean_Å": 2.78}}, "charge_e": -0.1, "volume_Å³": 15.4, "moment_μB": 0.0}, "at_the_start": {"neighbours": {"N": {"count": 1, "shortest_Å": 1.8, "mean_Å": 1.8}, "Ta": {"count": 5, "shortest_Å": 2.6, "mean_Å": 2.82}}, "charge_e": -0.14, "volume_Å³": 18.9, "moment_μB": 0.0}, "at_the_top": {"neighbours": {"N": {"count": 2, "shortest_Å": 1.74, "mean_Å": 1.89}, "Ta": {"count": 4, "shortest_Å": 2.5, "mean_Å": 2.88}}, "charge_e": 0.73, "volume_Å³": 15.7, "moment_μB": 0.0, "atoms_near": "N -1.29 1.17 -0.08; N 0.79 0.87 1.67; N -1.07 -1.53 -1.54; Ta 0.23 -1.04 2.26; N 0.41 1.42 -2.38; Ta -0.18 2.61 0.99; N 2.81 0.62 -0.48; Ta -0.75 -0.08 -2.96; N -1.54 -2.05 1.71; Ta 2.79 0.19 1.52; Ta -2.23 -2.39 -0.19; Ta 1.97 2.45 -1.48; Ta -3.30 1.11 0.15; Ta -1.05 2.82 -1.96"}, "moving_most_across_the_top": "the guest", "at_the_end": {"neighbours": {"N": {"count": 2, "shortest_Å": 1.72, "mean_Å": 1.78}, "Ta": {"count": 4, "shortest_Å": 2.55, "mean_Å": 2.82}}, "charge_e": 0.97, "volume_Å³": 14.9, "moment_μB": 0.0}, "jump_Å": 3.06, "neighbours_left_behind": 5, "other_atoms_that_moved_over_1_Å": [], "band": [[0.0, 0.0], [0.3, 0.45], [0.8, 0.02], [0.8, 0.01], [0.8, -0.03], [1.2, 0.04], [1.8, 0.37], [2.2, 0.87], [2.5, 0.89], [2.8, 1.46], [3.1, 1.41]], "band's_warnings": ["neb_end_point"], "other_bands'_tops_eV": ["1.74"], "moved_with_spin": false, "rise_in_the_cell's_pressure_from_start_to_top_GPa": 0.01, "estimated_change_at_a_relaxed_volume_eV": {"barrier": 0.0}}, "notes_on_the_results": {"doubts": ["At the start, a host atom lies over 1 Å from its place in the hop of the host's own atom."]}}], "run_times": ["r²SCAN relaxations and elastic bands in our DFT code, for a hop into a vacancy, 4 runs (111 atoms): 43 to 79 s each on one H200.", "searches for lower electronic states, and single points in r²SCAN, PBEsol and RPBE, in our DFT code, 5 runs (111 to 112 atoms): 43 to 142 s each on one H200.", "a search for paths on the learned potential PET-MAD-S 1.6, 4 runs (111 atoms): 720 to 1,119 s each on 4 vCPUs (AMD EPYC).", "r²SCAN relaxations and elastic bands in our DFT code, for a hop into a vacancy, 4 runs (111 atoms): 1,808 to 2,950 s each on 16 vCPUs (AMD EPYC, AMD EPYC 9755, Intel Xeon 6975P-C).", "searches for lower electronic states, and single points in r²SCAN, PBEsol and RPBE, in our DFT code, 8 runs (111 to 112 atoms): 1,113 to 9,298 s each on 16 vCPUs (AMD EPYC, AMD EPYC 9755, Intel Xeon).", "r²SCAN relaxations in our DFT code, of a guest on the host's site, 4 runs (112 atoms): 170 to 288 s each on 8 vCPUs (AMD EPYC).", "r²SCAN relaxation of an element's crystal in our DFT code, 2 runs (1 to 4 atoms): 11 to 27 s each on 8 vCPUs (AMD EPYC).", "PBEsol relaxation of an element's crystal in our DFT code, 2 runs (1 to 4 atoms): 8 to 21 s each on 8 vCPUs (AMD EPYC).", "RPBE relaxation of an element's crystal in our DFT code, 2 runs (1 to 4 atoms): 9 to 36 s each on 8 vCPUs (AMD EPYC).", "searches for lower electronic states, and single points in r²SCAN, PBEsol and RPBE, in our DFT code, 2 runs (112 atoms): 44 s each on one H100."]}